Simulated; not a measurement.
{"formula": "Sr2Zn3AlSi4", "space_group": "P-4m2", "property": "orbital make-up of the electronic states", "method": {"name": "r²SCAN, with Löwdin's projections of the states", "program": "our DFT code", "known_error": "In our tests on 61 crystals, our DFT code and VASP agreed within 0.05 eV on a centre and 1 point on a share nine times in ten, but another choice of orbitals often changes a share by 10 to 60% of itself, and typically moves a centre by 0.1 eV, or by 0.3 for an early metal's d and 0.7 for a metal's p."}, "notes": ["Our DFT code projects the states on free atoms' orbitals, made orthogonal by Löwdin's method, and our own script averages over energy, so counts and shares are approximate.", "A shell's centre is the mean energy of the middle 80% of its filled states, over all its element's atoms, and its marks are the means around their 10% and 90% points. Its count includes its share of the bonds, so a formally empty shell has one too.", "In our tests against measurement (in arXiv:1505.05245 and arXiv:2007.11150), r²SCAN put the d states of Zn and Cd 1.6 to 3.2 eV too high.", "Energies are from the Fermi level, and states are counted down to −17 eV. A shell may have gaps between its marks, so its centre is a mean and needn't be a level. Weight in a distant band can pull a mark far out, and the centre too.", "Densities of states are of both spins, and are converged to about 5%, except beside narrow peaks and in dips. Those at the Fermi level are averaged over about 0.1 eV, so beside a steep edge they take in its tail.", "The rest of the states lies in shells that aren't named, such as most elements' outer s, or in no orbital, as between the atoms. Most metals' empty p shells aren't projected on, so their neighbours' counts and shares take in part of that weight.", "The empty d shell of Sr is projected on for the shares, and not for the counts.", "The d shell of Sr is wide enough to take in part of the neighbours' states, so its weight at the Fermi level can be too high."], "values": {"filled_shells": {"Zn 3d": {"electrons_per_atom": 9.9, "centre_eV": -8.05, "lower_mark_eV": -8.4, "upper_mark_eV": -7.6}, "Al 3p": {"electrons_per_atom": 2.2, "centre_eV": -4.96, "lower_mark_eV": -9.5, "upper_mark_eV": -1.9}, "Si 3p": {"electrons_per_atom": 3.6, "centre_eV": -3.29, "lower_mark_eV": -7.1, "upper_mark_eV": -1.1}}, "states_at_the_fermi_level_per_eV_per_atom": 0.16, "mean_states_per_eV_per_atom_in_ranges_from_the_fermi_level": {"−1.5 to 0 eV": 0.25, "−0.3 to 0 eV": 0.19, "0 to 0.3 eV": 0.15, "0 to 1.5 eV": 0.34}, "shares_at_the_fermi_level_percent": {"Si 3p": 42, "Sr 4d": 18, "Al 3p": 7, "Zn 3d": 2, "the rest": 32}, "states_at_the_fermi_level_per_eV_per_atom_of_its_element": {"Sr 4d": 0.14, "Zn 3d": 0.009, "Al 3p": 0.11, "Si 3p": 0.16}}, "structure": {"cell": {"a": 4.326, "c": 10.374}, "sites": [["Sr", "2g", 0, 0.5, 0.2567], ["Zn", "1a", 0, 0, 0], ["Zn", "2g", 0, 0.5, 0.6283], ["Al", "1b", 0.5, 0.5, 0], ["Si", "1c", 0.5, 0.5, 0.5], ["Si", "1d", 0, 0, 0.5], ["Si", "2g", 0, 0.5, 0.8665]], "relaxed_in": "r²SCAN", "starting_structure": "a calculated one from the Alexandria database"}, "ground_state": {"method": "r²SCAN", "program": "our DFT code", "energy_above_hull_meV_per_atom": 48, "magnetic_order": "none"}, "notes_on_the_results": {"notes": ["Within 1.5 eV of the Fermi level the density of states, per eV and atom and averaged over about 0.1 eV, is highest (0.55) at +1.30 eV. Within 1.5 eV of the Fermi level it is lowest (0.13) at +0.05 eV."]}, "run_times": {"this_property": ["Our DFT code, r²SCAN single point with density of states, 2 runs (10 atoms, 256 k-points, 1,575-point k-mesh for the density of states): 20 to 22 s each on 16 vCPUs (AMD EPYC).", "Of these, the runs added for the analysis of the shells (methods run: r²SCAN) used 5.9 vCPU-minutes.", "Of these, the runs added for the analysis of the Fermi level (methods run: r²SCAN) used 5.3 vCPU-minutes.", "A calculation may also rest on runs that weren't added for it."]}}